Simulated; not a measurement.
{"formula": "In5Ga5Sn", "space_group": "P-6m2", "property": "electric field gradients and quadrupole couplings", "method": {"name": "r²SCAN", "program": "dft", "known_error": "In our tests on 74 crystals, 83 quadrupole couplings of various elements lay typically 10% from the measured ones, and within 25% four times in five, though small ones can be far off."}, "notes": ["The gradients are for atoms at rest. Vzz is the tensor's principal value of largest size. A coupling is the size of eQVzz/h, for the isotope's tabulated quadrupole moment Q (Stone, IAEA, INDC(NDS)-0833, 2021). A site's number counts its element's sites in the structure's order.", "Spin–orbit coupling is left out, which can move the gradients at and beside In and Sn. In our tests it moved some heavy elements' by next to nothing, and Bi's in Bi₂Se₃ by over half.", "The remaining notes are on the crystal's structure and ground state.", "r²SCAN puts grey tin, the reference for Sn, about 0.1 eV per atom too far below white tin, the metal (against the real difference in Mehl et al., arXiv:2010.07168). So a metal's formation energy can be about 0.1 eV too high for each Sn atom, as our fit to measured intermetallics also finds, with a wide scatter. That changes its energy above the hull only where elemental Sn is a competing phase."], "caution": "Some of these results are doubtful; see the notes after them.", "values": {"sites": {"In1": {"Vzz_1e21_V_per_m2": -9.47, "asymmetry": 0.0, "isotope": "115In", "quadrupole_coupling_size_MHz": 177, "highest_NQR_line_MHz": 29.5}, "In2": {"Vzz_1e21_V_per_m2": -3.32, "asymmetry": 0.0, "isotope": "115In", "quadrupole_coupling_size_MHz": 62.0, "highest_NQR_line_MHz": 10.3}, "In3": {"Vzz_1e21_V_per_m2": -1.03, "asymmetry": 0.0, "isotope": "115In", "quadrupole_coupling_size_MHz": 19.3, "highest_NQR_line_MHz": 3.21}, "Ga1": {"Vzz_1e21_V_per_m2": -4.98, "asymmetry": 0.0, "Vzz_axis": "along c (towards a neighbouring In)", "isotope": "69Ga", "quadrupole_coupling_size_MHz": 20.6, "highest_NQR_line_MHz": 10.3}, "Ga2": {"Vzz_1e21_V_per_m2": 2.06, "asymmetry": 0.75, "Vzz_axis": "at right angles to c", "isotope": "69Ga", "quadrupole_coupling_size_MHz": 8.5, "highest_NQR_line_MHz": 4.63}, "Sn": {"Vzz_1e21_V_per_m2": 2.18, "asymmetry": 0.0}}}, "structure": {"cell": {"a": 5.495, "c": 9.784}, "sites": [["In", "1a", 0, 0, 0], ["In", "2h", "1/3", "2/3", 0.3228], ["In", "2i", "2/3", "1/3", 0.1712], ["Ga", "2g", 0, 0, 0.2833], ["Ga", "3k", 0.8266, 0.1734, 0.5], ["Sn", "1c", "1/3", "2/3", 0]], "relaxed_in": "r²SCAN", "starting_structure": "a calculated one from the Alexandria database"}, "ground_state": {"method": "r²SCAN", "program": "dft", "energy_above_hull_meV_per_atom": 103, "magnetic_order": "none"}, "notes_on_the_results": {"notes": ["At Ga1, a coarser mesh of k-points changes the gradient by 6%.", "At Ga2, a coarser mesh of k-points changes the gradient by 10%.", "By Löwdin's projections, Ga1's p orbital along the axis of Vzz holds 0.70 electrons, and the two across it 0.63 each on average; Ga2's p orbital along the axis of Vzz holds 0.63 electrons, and the two across it 0.64 each on average. These counts move charge from anions to cations, so they compare only between sites with like neighbours, and to about 0.03 electron. In our tests an imbalance of under 0.2 electron followed the gradient poorly.", "At In1, In2, In3 and Sn, a coarser mesh of k-points may change the gradient by up to a quarter, or by 0.04 × 10²¹ V/m² where it is small."]}, "run_times": {"this_property": ["r²SCAN single point with electric field gradients (11 atoms, 1,008 k-points): 13 s on 16 vCPUs (AMD EPYC).", "r²SCAN single point with electric field gradients (11 atoms, 405 k-points): 28 s on 4 vCPUs (AMD EPYC).", "r²SCAN single point (11 atoms, 405 k-points): 32 s on 4 vCPUs (AMD EPYC).", "Together these used 7.5 vCPU-minutes."]}}